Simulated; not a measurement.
{"formula": "InV6Se8", "space_group": "P-1", "property": "magnetic ordering temperature, exchange couplings and magnons", "method": {"name": "r²SCAN linear response, with a classical Monte Carlo", "program": "The DFT code and UppASD 6.0.2", "known_error": "On insulators it came within a fifth of the measured ordering temperature for 10 of 16 in our first test, but within a quarter for only 3 of 11 in a second, where it gave 0.5 to 5 times the measured one."}, "notes": ["These values belong to the calculated collinear order, which may well not be the real one, and another order would have others.", "The spins are turned slightly, with all the electrons free to relax, and the energy is mapped on E = −Σ J e·e over pairs of unit vectors, so a positive J favours parallel spins.", "The response is on a k-mesh of 64 points, with 312 empty bands and a smearing of 0.05 eV.", "The model leaves out anisotropy, which can hold a collinear order against a small gain.", "The Curie–Weiss temperature is much rougher than an ordering temperature, and can have the wrong sign where couplings compete.", "A coupling's neighbours are the number of such pairs that an atom of its first site has, on average.", "With the same couplings, quantum spins S would have mean-field and Curie–Weiss temperatures (S + 1)/S times as large as these classical ones.", "An element's sites are numbered as they come in the structure.", "The remaining notes are on the crystal's structure and ground state.", "A non-collinear magnetic order, of which none was calculated, may be lower.", "r²SCAN can choose the wrong magnetic order, or give one to a crystal that really has none."], "caution": "Some of these results are doubtful; see the notes after them.", "values": {"neel_temperature_K": null, "mean_field_temperature_K": null, "curie_weiss_temperature_K": -346, "model_keeps_the_order": false, "magnon_bandwidth_meV": null, "mean_spins_with_what_they_induce_μB": {"V1": 2.19, "V2": 2.21, "V3": 2.26}, "chief_couplings": [{"pair": "V2–V2", "distance_Å": 3.11, "neighbours": 1, "spins": "parallel", "J_meV": 53.0}, {"pair": "V2–V2", "distance_Å": 3.21, "neighbours": 1, "spins": "opposed", "J_meV": -92.6}, {"pair": "V3–V3", "distance_Å": 3.16, "neighbours": 1, "spins": "parallel", "J_meV": 67.1}, {"pair": "V3–V3", "distance_Å": 3.26, "neighbours": 1, "spins": "opposed", "J_meV": -85.9}, {"pair": "V1–V1", "distance_Å": 3.17, "neighbours": 1, "spins": "parallel", "J_meV": 43.6}, {"pair": "V1–V1", "distance_Å": 3.25, "neighbours": 1, "spins": "opposed", "J_meV": -88.8}, {"pair": "V1–V3", "distance_Å": 3.26, "neighbours": 1, "spins": "opposed", "J_meV": -27.2}, {"pair": "V1–V2", "distance_Å": 3.27, "neighbours": 1, "spins": "opposed", "J_meV": -25.1}]}, "structure": {"cell": {"a": 3.666, "b": 9.735, "c": 9.784, "alpha": 119.62, "beta": 90.22, "gamma": 90.6}, "sites": [["In", "1a", 0, 0, 0], ["V", "2i", 0.2392, 0.49, 0.3609], ["V", "2i", 0.243, 0.6373, 0.124], ["V", "2i", 0.2586, 0.8734, 0.5162], ["Se", "2i", 0.2468, 0.9518, 0.3018], ["Se", "2i", 0.2515, 0.3472, 0.0471], ["Se", "2i", 0.2536, 0.3317, 0.6671], ["Se", "2i", 0.2563, 0.6968, 0.6523]], "relaxed_in": "r²SCAN", "starting_structure": "a calculated one, made by putting other elements into a structure from the Materials Project or the Crystallography Open Database and relaxing it with the learned potential PET-OMat"}, "ground_state": {"method": "r²SCAN", "program": "dft", "energy_above_hull_meV_per_atom": 53, "magnetic_order": "antiferromagnetic"}, "notes_on_the_results": {"notes": ["In this calculation it has a gap of only 0.07 eV. That is judged on a k-mesh, between whose points so narrow a gap may close.", "All of one atom's couplings add up to: V1 +195, V2 +161, V3 +165 meV. In such a sum each counts as positive where it favours this order. The model fades them out between 7 and 14 Å, and each sum is of the faded ones, though the chief couplings are given whole. In the model, parallel spins lie 132 meV per spin above this order, with the structure held.", "Cooled in UppASD, the model ends in a spiral or canted state, 1.7 meV per spin below this order. That gain is 1.9% of the cooled state's energy. In that state the V1–V3 pairs at 3.26 Å that are opposed in this order have a mean cosine of −0.68, and the V2–V3 pairs at 3.36 Å that are parallel in this order have a mean cosine of −0.11.", "In a classical Monte Carlo (UppASD) the cooled state orders at 131 K, against 692 K in mean field. Since that state isn't the collinear order that was calculated, neither of its temperatures is given as a value. Couplings from small turns may not hold so far from the calculated order, so they suggest only that turning some spins would lower it.", "The remaining notes are on the crystal's structure and ground state.", "The crystal's relaxation began in space group P-6 with 15 atoms in the primitive cell, and didn't keep that symmetry.", "Calculated moments can open a gap as narrow as this crystal's in one that is really a metal, as r²SCAN's do in TaSe₂, though a real gap may also be wider."]}, "run_times": {"this_property": ["r²SCAN single point (30 atoms, 36 k-points, spin-polarised, light settings): 13 s on 16 vCPUs (AMD EPYC).", "r²SCAN single point with exchange couplings (30 atoms, 64 k-points, spin-polarised): 72 min on 32 vCPUs (Intel Xeon).", "UppASD, classical Heisenberg Monte Carlo temperature scan with the model's ground state (12 spins and 1,324 couplings per cell, supercells of some thousands of spins): 28 s on 16 vCPUs (AMD EPYC).", "Together these used 38 vCPU-hours."]}}